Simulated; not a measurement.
{"reaction": "InMe2(NHiPr) → InMe2 + NHiPr", "what": "Loss of NHiPr from (isopropylamido)dimethylindium as a radical, in the gas", "ligands": {"Me": "methyl", "NHiPr": "isopropylamido"}, "about": "Each species is calculated as one uncharged molecule in vacuum, in its lowest form found, whatever its form in a real solid, liquid or vapour. Molecules are chosen to fill series, and some have never been made.", "series": ["Loss of NHiPr from MMe2(NHiPr) as a radical, in the gas", "Loss of X from InMe2X as a radical, in the gas"], "method": {"program": "The DFT code, in Gaussian basis sets, with all electrons and scalar relativity (X2C).", "structures": "Shapes, conformers and spins were searched with the learned potential OrbMol-v2. The lowest few of each spin were then relaxed in PBE0-D3(BJ), which also gave the harmonic vibrations. That used x2c-TZVPPall on C and H, and the energies' basis on other atoms.", "energies": "Single points on those structures, each with a search for lower electronic states, in x2c-TZVPPall (quadruple zeta from K on) with added diffuse functions, and with no counterpoise correction. Open shells are unrestricted, and so is a singlet where that lowers it. Each species has the spin that is lowest in ωB97M-V, which is the main method. ωB97M(2) is a double hybrid.", "CCSD(T)": "On restricted Hartree–Fock orbitals, in x2c-TZVPPall, plus MP2's change on going to x2c-QZVPPall with added diffuse functions. Hf to Hg instead have cc-pwCVTZ-PP and cc-pwCVQZ-PP, with core potentials. The valence is correlated, with any shells just under it, and the rest is frozen. It isn't extrapolated to a complete basis.", "thermal_terms": "An ideal gas at 1 bar, of rigid rotors with PBE0-D3(BJ)'s unscaled harmonic vibrations. The entropy of modes under about 100 cm⁻¹ is damped by Grimme's formula. Only one conformer counts, so entropies and free energies of floppy molecules are rough. All the methods share these terms, and the spin–orbit shift.", "charges_and_bond_orders": "Intrinsic charges and spin populations come from the DFT code's own form of intrinsic atomic orbitals, and bond orders are Wiberg–Mayer indices in similar orbitals.", "spin_orbit_coupling": "Its shift is that of self-consistent two-component PBE0, in a triple-zeta basis with spin–orbit core potentials on heavy atoms. A light degenerate radical has its first-order lowering instead, and a free F, Cl or Br atom has its hydride's shift plus that lowering (an atom's from the DFT code's built-in PBE atom)."}, "check_against_measurements": "This reaction counts as unchecked, as the check had too few cases like it. On 36 measured main-group bond enthalpies (nearly all to H, halogens or alkyls, and none of them to Ga or In), ωB97M-V is off by a mean of 10 kJ/mol (3.1%), and passes the marks that were set beforehand.", "check_of_the_search": "Of 139 random reactions that were searched again, with 2.5 times the effort and other random starts, 0 of 263 species and 2 of 32 saddles came out over 4 kJ/mol lower. The largest fall in a barrier was 41 kJ/mol (13%). The reaction enthalpies moved by a mean of 0.1 kJ/mol (0.04%). That leaves out 1 whose repeat hadn't ended.", "products_less_reactants": {"enthalpy_at_298_K_kJ_per_mol": {"ωB97M-V": 295.4, "PBE0-D3(BJ)": 279.8, "r²SCAN-D4": 269.5, "ωB97M(2)": 302.4, "CCSD(T)": 300.4}, "agreement": "The 5 values agree on its sign. They span 33 kJ/mol, or 11% of ωB97M-V's.", "its_parts_kJ_per_mol": {"ωB97M-V electronic energy": 308.6, "spin–orbit shift": -0.2, "PBE0-D3(BJ) zero-point energy": -13.9, "heating to 298 K": 0.9}, "PBE0-D3(BJ)_entropy_at_298_K_J_per_mol_K": 190, "ωB97M-V_Gibbs_energy_at_1_bar_kJ_per_mol": {"298 K": 239, "500 K": 198, "700 K": 156}, "D3(BJ)_dispersion's_part_of_PBE0's_value_kJ_per_mol": 9.8}, "the_broken_bond_in_PBE0-D3(BJ)": {"ligand": "NHiPr", "distances_Å": {"In–N": 2.027}, "bond_order": 0.96, "relaxed_force_constant_N_per_m": 279, "ligand's_intrinsic_charge_e": -0.37, "ligand's_Bader_charge_e": -0.57, "electronic_energy_to_part_the_unrelaxed_fragments_kJ_per_mol": 303, "their_relaxation_afterwards_kJ_per_mol": {"the rest": -7, "the ligand": -5}}, "ceilings_on_the_rate": {"method": "A rough ceiling, as no path was searched: the equilibrium constant, times the rate at which the two products would rejoin if every collision of hard spheres 5 Å across did so, and at most kT/h. A barrier to rejoining, a change of spin or the need to line up makes the real rate lower, perhaps by powers of ten. It's the forward rate alone, in the high-pressure limit, so a small molecule at a reactor's pressure can be far slower, and a surface far faster. The rates aren't checked against measurements, and an error of 10 kJ/mol changes one 8-fold at 300 °C. The methods share their entropies, whose error can be tenfold too, and isn't in the spread.", "200 °C": {"log10_of_the_rate_per_s": {"ωB97M-V": -12.7, "PBE0-D3(BJ)": -10.9, "r²SCAN-D4": -9.8, "ωB97M(2)": -13.4, "CCSD(T)": -13.2}, "spread_across_methods_in_powers_of_ten": 3.6, "in_ωB97M-V": {"set_by": "the products' parting", "ΔH_kJ_per_mol": 294, "log10_of_the_prefactor_of_exp(−ΔH/RT)_per_s": 19.8}}, "300 °C": {"log10_of_the_rate_per_s": {"ωB97M-V": -6.9, "PBE0-D3(BJ)": -5.5, "r²SCAN-D4": -4.5, "ωB97M(2)": -7.6, "CCSD(T)": -7.4}, "spread_across_methods_in_powers_of_ten": 3.0, "in_ωB97M-V": {"set_by": "the products' parting", "ΔH_kJ_per_mol": 293, "log10_of_the_prefactor_of_exp(−ΔH/RT)_per_s": 19.8}}, "400 °C": {"log10_of_the_rate_per_s": {"ωB97M-V": -2.9, "PBE0-D3(BJ)": -1.7, "r²SCAN-D4": -0.9, "ωB97M(2)": -3.4, "CCSD(T)": -3.3}, "spread_across_methods_in_powers_of_ten": 2.6, "in_ωB97M-V": {"set_by": "the products' parting", "ΔH_kJ_per_mol": 292, "log10_of_the_prefactor_of_exp(−ΔH/RT)_per_s": 19.8}}}, "species": [{"species": "InMe2(NHiPr)", "name": "(isopropylamido)dimethylindium", "formula": "C5H14InN", "spin": "singlet", "starts_relaxed": {"by the learned potential": 32, "by DFT, until clearly higher": 3}, "in_PBE0-D3(BJ)": {"bonds_to_the_centre": [{"ligand": "Me", "count": 2, "distances_Å": {"In–C": 2.151}, "bond_order": 0.86, "relaxed_force_constant_N_per_m": 192, "ligand's_intrinsic_charge_e": -0.31}, {"ligand": "NHiPr", "count": 1, "distances_Å": {"In–N": 2.027}, "bond_order": 0.96, "relaxed_force_constant_N_per_m": 279, "ligand's_intrinsic_charge_e": -0.37}], "angles_degrees": {"C–In–C": [133], "C–In–N": [113, 114]}, "centre's_charge_e": {"intrinsic": 0.99, "Bader": 1.33}, "dipole_moment_D": 0.6, "highest_filled_level_eV": -6.03, "orbital_gap_eV": 5.49, "zero_point_energy_kJ_per_mol": 473.7, "entropy_at_298_K_J_per_mol_K": 462, "strongest_harmonic_infrared_bands_[cm⁻¹,km/mol]": [[736, 66], [1197, 107], [3033, 63], [3108, 70], [3125, 63]], "atoms_Å": "In 0.000 0.000 0.000; C -0.738 -0.858 1.829; H -1.825 -0.915 1.837; H -0.331 -1.862 1.954; H -0.412 -0.254 2.677; C -0.971 0.804 -1.740; H -0.621 0.282 -2.631; H -2.054 0.704 -1.674; H -0.722 1.860 -1.845; C 3.844 0.727 1.441; C 2.960 -0.404 0.928; C 3.813 -1.561 0.419; N 2.025 0.058 -0.074; H 4.449 1.133 0.625; H 3.234 1.539 1.841; H 4.526 0.384 2.223; H 2.369 -0.774 1.774; H 4.494 -1.930 1.190; H 4.417 -1.237 -0.434; H 3.181 -2.386 0.087; H 2.497 0.432 -0.886"}}, {"species": "InMe2", "name": "dimethylindium", "formula": "C2H6In", "spin": "doublet", "⟨S²⟩_in_ωB97M-V": 0.754, "starts_relaxed": {"by the learned potential": 16, "by DFT, until clearly higher": 1}, "in_PBE0-D3(BJ)": {"bonds_to_the_centre": [{"ligand": "Me", "count": 2, "distances_Å": {"In–C": 2.196}, "bond_order": 0.87, "relaxed_force_constant_N_per_m": 154, "ligand's_intrinsic_charge_e": -0.31}], "angles_degrees": {"C–In–C": [118]}, "centre's_charge_e": {"intrinsic": 0.63, "Bader": 0.77}, "centre's_intrinsic_spin_population": 0.71, "dipole_moment_D": 0.25, "highest_filled_level_eV": -4.88, "orbital_gap_eV": 2.68, "zero_point_energy_kJ_per_mol": 181.3, "entropy_at_298_K_J_per_mol_K": 340, "strongest_harmonic_infrared_bands_[cm⁻¹,km/mol]": [[467, 48], [718, 47], [3043, 39], [3134, 24], [3164, 14]], "atoms_Å": "In 0.000 0.000 0.000; C 1.225 0.946 -1.559; H 1.843 1.720 -1.097; H 1.878 0.186 -1.992; H 0.613 1.384 -2.345; C 0.968 -0.555 1.892; H 0.259 -0.539 2.718; H 1.372 -1.564 1.794; H 1.788 0.138 2.093"}}, {"species": "NHiPr", "name": "isopropylaminyl radical", "formula": "C3H8N", "smiles": "CC(C)[NH]", "spin": "doublet", "⟨S²⟩_in_ωB97M-V": 0.754}], "run_times": ["search over shapes, conformers and spins, with the learned potential OrbMol-v2, 3 runs (9 to 21 atoms): 19 to 144 s each on 4 vCPUs (AMD EPYC).", "PBE0-D3(BJ) relaxations and vibrations, in the DFT code (21 atoms): 727 s on 8 vCPUs (Intel Xeon).", "single points in four functionals, with PBE0's charges and bond orders, in the DFT code (21 atoms): 183 s on 8 vCPUs (AMD EPYC).", "PBE0-D3(BJ) relaxations and vibrations, in the DFT code, 2 runs (9 to 12 atoms): 43 to 76 s each on 4 vCPUs (AMD EPYC).", "single points in four functionals, with PBE0's charges and bond orders, in the DFT code, 2 runs (9 to 12 atoms): 61 to 70 s each on 4 vCPUs (AMD EPYC).", "PBE0 single points without and with spin–orbit coupling, in the DFT code (21 atoms): 17 s on 8 vCPUs (AMD EPYC).", "CCSD(T) in a triple-zeta basis, and MP2 in a quadruple-zeta one, in the DFT code (21 atoms): 196 s on 32 vCPUs (AMD EPYC).", "PBE0 single points without and with spin–orbit coupling, in the DFT code, 2 runs (9 to 12 atoms): 22 to 42 s each on 4 vCPUs (AMD EPYC).", "CCSD(T) in a triple-zeta basis, and MP2 in a quadruple-zeta one, in the DFT code, 2 runs (9 to 12 atoms): 49 to 126 s each on 8 vCPUs (AMD EPYC).", "PBE0-D3(BJ) single points of the two unrelaxed fragments, in the DFT code (9 atoms): 12 s on 4 vCPUs (AMD EPYC)."]}